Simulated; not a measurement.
{"formula": "K2Na4Be2O5", "space_group": "P4_2/mnm", "property": "point defect", "of": {"defect": "F on O's site", "site": ["O", "8j", 0.2257, 0.2257, 0.3619]}, "method": {"name": "HSE06 supercell at one k-point, with the atoms held where r²SCAN left them after a search in PBEsol, and corrected for its size", "program": "VASP 6.6.1, with our DFT code for the band gap and the permittivities, and pydefect 0.10.1 for the correction"}, "notes": ["Charges from +1 to −1 were calculated, in a supercell of 104 atoms whose images lie 11.8 Å apart. There, at one mean-value k-point, away from Γ, VASP relaxed eleven defect structures with PBEsol, and then, with r²SCAN, the best at each charge that the defect held. A relaxation stops, often at its first step in the second functional, once it is predicted to gain under 4 meV more in the first or 8 meV in the second, and that gain is counted. One that runs out of steps may have up to 50 meV left. The size correction (after Kumagai and Oba) uses a static permittivity of 6.4 to 7.3 by axis. Of two sites it is on the one that is lowest at a charge of +1, by 0.47 eV in PBEsol. Its other charges were started only there, and on another site its levels may differ.", "Only the nearest neighbours are listed, so longer bonds may be left out.", "The remaining notes are on the crystal's structure and ground state.", "The gap in r²SCAN is typically 20 to 30% too narrow, by our tests."], "caution": "Some of these results are doubtful; see the notes after them.", "structure": {"cell": {"a": 5.923, "c": 9.948}, "sites": [["K", "4f", 0.32, 0.32, 0], ["Na", "4d", 0, 0.5, 0.25], ["Na", "4e", 0, 0, 0.2256], ["Be", "4g", 0.1873, 0.8127, 0], ["O", "2a", 0, 0, 0], ["O", "8j", 0.2257, 0.2257, 0.3619]], "relaxed_in": "r²SCAN", "starting_structure": "a calculated one from the Materials Project"}, "values": {"host_band_gap_eV": 4.14, "stable_charges": [1, 0], "further_charges_may_be_stable": true, "transition_levels": [{"charges": "+1/0", "above_valence_band_eV": null, "below_conduction_band_eV": null}]}, "ground_state": {"method": "r²SCAN", "program": "our DFT code", "energy_above_hull_meV_per_atom": 0, "magnetic_order": "none"}, "notes_on_the_results": {"notes": ["VASP then ran HSE06 on three of the defect's structures and on the perfect cell, with the atoms held. Those are the states that were stable in r²SCAN or might become so, and the hybrid hasn't tested any other charge. The valence-band top is the perfect cell's highest level, moved by r²SCAN's step from its k-point to the true top, and the gap of 4.1 eV is HSE06's by our DFT code.", "As the Fermi level rises through the gap, the defect's charge goes from +1 to 0. (+1/0) isn't settled: at a charge of 0, the search for a trapped electron found only one that has at most a quarter of its orbital on any one atom, and whose depth this method can't give. Such a carrier can still be a small polaron that one atom shares with its neighbours. By r²SCAN or r²SCAN+rVV10, with the self-interaction taken out, most that we examined had over two thirds of their orbital on seven atoms. It isn't known whether the defect can turn negative.", "Counting from the valence-band top, the study from r²SCAN's energies, in the same gap, has (+1/0) not settled.", "At a charge of +1, it has 1 Be at 1.64 Å and 2 Na at 2.44 to 2.57 Å, where O had 1 Be at 1.55 Å and 3 Na at 2.33 to 2.38 Å (of which 1 Na is now 2.58 Å away).", "In HSE06 some of the charge is in a band at a charge of 0, so that state is left out.", "At a charge of −1 the extra electrons spread widely from each of the search's usual starting structures that settled in PBEsol, whose conduction band lies too low. So three distorted starting structures were relaxed again at a k-point where that band lies 0.67 eV higher. The lowest structure that kept those electrons localised was relaxed in r²SCAN at the usual k-point, and kept them there too.", "These further numbers aren't settled. A state at a charge of 0 isn't counted, since some of the charge is in a band. If it is counted, then by HSE06's own states, at +1, 0 and −1, (+1/0) lies 0.07 eV below the conduction-band bottom. The energy of an electron in a wide orbital depends on the cell. At its one k-point, the perfect crystal's lowest empty level lies 0.41 eV above the conduction-band bottom, and the electron gains up to 0.09 eV by exchange with itself.", "HSE06 often makes so wide a gap too narrow, by a few tenths of an eV or, in the widest, by over 2 eV, so levels may lie further from one edge or both than is given, and one just inside the true gap may be missed."], "on_the_method": {"known_error": "Twenty donors' levels were 0.13 eV from measured ones on average, but the eight deeper than 0.1 eV were 0.3 off and the worst 1.2."}}, "run_times": {"this_property": ["Our DFT code, r²SCAN single point (26 atoms, 36 k-points): 16 s on 4 vCPUs (Intel Xeon).", "Our DFT code, HSE06 single point with band energies (26 atoms, 18 k-points, bands at 1 k-point): 33 s on 16 vCPUs (AMD EPYC).", "Our DFT code, r²SCAN single point with band energies (26 atoms, 75 k-points, bands at 4 k-points): 12 s on 4 vCPUs (Intel Xeon).", "Our DFT code, r²SCAN DFPT Γ-point phonons, permittivity and Born charges with their ground state (26 atoms, 36 k-points, further k-points of its own for the field's response): 37 s on 16 vCPUs (AMD EPYC).", "pydefect, finite-size charge corrections, 17 runs: 2 to 4 s each on 4 vCPUs, summing to 45 s.", "Its runs, timed or not, include those on the perfect crystal, and the semilocal search for the defect's structures."]}}